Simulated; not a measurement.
{"formula": "NaYVO4F", "space_group": "C2/m", "property": "refractive index and optical absorption", "method": {"name": "r²SCAN by independent particles, moved to HSE06's gap, without excitons, local fields, phonons or spin–orbit coupling", "program": "dft", "known_error": "In our tests on 54 crystals with direct gaps over 1.2 eV, it missed the refractive index measured below the gap by 3% on average, while Abbe numbers were about a quarter too high, and absorption near the edge was often only half the measured."}, "notes": ["The onsets share the error of HSE06's gap. In our tests on 35 oxides of early transition metals to which it gave over 4 eV, HSE06's gap was always wider than the measured one, mostly an edge of absorption, by 1.0 eV on average.", "Coordinates of k are in the reciprocal axes of the conventional cell.", "The remaining notes are on the crystal's structure and ground state.", "In a chromate or an alkali metal's vanadate, the gap in r²SCAN can be too wide, as four were by 15 to 23% in our tests."], "structure": {"cell": {"a": 9.207, "b": 7.172, "c": 6.683, "beta": 106.68}, "sites": [["Na", "4g", 0, 0.2034, 0], ["Y", "4i", 0.2131, 0, 0.6094], ["V", "4i", 0.3465, 0, 0.2215], ["O", "4i", 0.2326, 0, 0.9724], ["O", "4i", 0.4683, 0, 0.7764], ["O", "8j", 0.1974, 0.3137, 0.648], ["F", "4i", 0.02, 0, 0.3139]], "relaxed_in": "r²SCAN", "starting_structure": "a calculated one from the Open Quantum Materials Database"}, "values": {"refractive_index_at_long_wavelengths": 1.87, "electronic_permittivity": 3.5, "refractive_index_at_589_nm": 1.91, "refractive_index_at_589_nm_by_polarisation": {"along b": 1.89, "at 40° from a": 1.91, "at 23° from c": 1.94}, "birefringence_at_long_wavelengths": 0.048, "birefringence_at_589_nm": 0.052, "abbe_number": 31, "onset_of_direct_absorption_at_1_per_μm_eV": 5.22, "onset_above_band_gap_eV": 0.05, "onset_of_direct_absorption_at_10_per_μm_eV": 5.46, "direct_absorption_at_589_nm_per_μm": 0, "efficiency_of_an_ideal_solar_cell_0.5_μm_thick_by_direct_absorption_percent": 0.0}, "ground_state": {"method": "r²SCAN", "program": "dft", "energy_above_hull_meV_per_atom": 37, "magnetic_order": "none"}, "notes_on_the_results": {"notes": ["Every transition is moved up by 1.18 eV, which makes the least direct gap 5.19 eV, as in HSE06. The band gap in HSE06 is 5.17 eV, and without phonons nothing is absorbed between the two.", "The transition across r²SCAN's least direct gap, at the zone-boundary point k = (0, 0, 0.5), is weak: its Kane energy 2|p|²/m is 0.33 eV, as a mean over polarisations. That is summed over the 2 transitions within about 0.03 eV of the lowest. The first transition at that point whose mean Kane energy is 1 eV or more lies 1.97 eV higher.", "Some polarisation reaches 1 per μm at 5.20 eV, and at 5.50 eV all of them do, a spread of 0.30 eV. The first polarisation lies along b and the last at 38° from a, 90° apart.", "Up to 12 eV, the mean ε₂, smoothed by 0.1 eV, has peaks of 4.3 at 6.0 eV, 4.3 at 7.2 eV and 4.7 at 8.7 eV."]}, "run_times": {"this_property": ["HSE06 single point with band energies (16 atoms, 30 k-points, bands at 8 k-points): 15 s on 16 vCPUs (Intel Xeon).", "r²SCAN single point with independent-particle optics (16 atoms, 84 k-points, 131 bands, k·p interpolation between the k-points): 1.9 min on 4 vCPUs (Intel Xeon).", "r²SCAN single point with independent-particle optics (16 atoms, 84 k-points, 1 k-point for the optics, 48 empty bands): 29 s on 4 vCPUs (Intel Xeon).", "Together these used 13 vCPU-minutes."]}}